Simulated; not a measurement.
{"formula": "Cu2(SO4)3", "space_group": "C2/c", "property": "Bader charges", "method": {"name": "r²SCAN, with Bader's analysis of the density", "program": "our DFT code", "known_error": "In our tests on over 100 crystals, our DFT code's and VASP's mean charges of an element differed by 0.01 e in the median, and by about 0.3 e at most, in perchlorates, where our DFT code's match a calculation with all the electrons."}, "notes": ["Sites are numbered by element in the order of the structure's list, and are given only where an element's atoms differ by 0.05 e or more.", "A Bader charge is not an oxidation state: in a salt it's usually smaller, and in an alloy it also counts how the atoms share the space.", "Our own script averages the atoms' charges, and gives any maximum of the density on a bond between two like atoms of a non-metal or metalloid to those atoms.", "The remaining notes are on the crystal's structure and ground state.", "In our tests on oxides and fluorides of Cu or Ag that is beyond divalent, the gap in r²SCAN was typically 45 to 65% narrower than HSE06's, which may itself be too wide."], "values": {"mean_charges_e": {"Cu": 1.43, "S": 4.06, "O": -1.25}, "charges_of_unlike_sites_e": {"O1": -1.23, "O2": -1.33, "O3": -1.22, "O4": -1.32, "O5": -1.19, "O6": -1.22}, "mean_basin_volumes_Å3": {"Cu": 9.5, "S": 3.6, "O": 15.2}}, "structure": {"cell": {"a": 13.57, "b": 8.125, "c": 9.406, "beta": 124.6}, "sites": [["Cu", "8f", 0.1168, 0.2457, 0.043], ["S", "4e", 0, 0.4857, 0.25], ["S", "8f", 0.1421, 0.1046, 0.6568], ["O", "8f", 0.0193, 0.1308, 0.6201], ["O", "8f", 0.0588, 0.3932, 0.187], ["O", "8f", 0.0992, 0.4088, 0.891], ["O", "8f", 0.1543, 0.1567, 0.5235], ["O", "8f", 0.1677, 0.0755, 0.2037], ["O", "8f", 0.2213, 0.1873, 0.8283]], "relaxed_in": "r²SCAN", "starting_structure": "a calculated one from the Alexandria database"}, "ground_state": {"method": "r²SCAN", "program": "our DFT code", "energy_above_hull_meV_per_atom": 94, "magnetic_order": "none"}, "notes_on_the_results": {"notes": ["The remaining notes are on the crystal's structure and ground state.", "Another structure of this formula, one from the Materials Project in space group R-3, lies 56 meV per atom below the crystal."]}, "run_times": {"this_property": ["Our DFT code, r²SCAN single point with Bader charges (34 atoms, 96 k-points): 51 s on 16 vCPUs (Intel Xeon)."]}}